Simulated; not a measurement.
{"formula": "Si3N4", "space_group": "P31c", "property": "point defect", "of": {"defect": "Zn on Si's site", "site": ["Si", "6c", 0.0863, 0.8329, 0.2921]}, "method": {"name": "r²SCAN supercell at one k-point, searched from several starting structures in PBEsol, corrected for its size, and set against HSE06's band edges, with the energies of the states that are stable or nearly so from a larger supercell of 168 atoms", "program": "VASP 6.6.1, with our DFT code for the band edges and the permittivity, and pydefect 0.10.1 for the correction", "known_error": "This sort of defect wasn't checked systematically, but donors' levels deeper than 0.1 eV were 0.4 eV from measured ones on average, and anion vacancies' 0.6 eV, and localised holes were up to 0.8 eV too deep; formation energies were 0.5 eV off for Schottky and Frenkel pairs, nearly all in halides, and a like calculation of neutral oxygen vacancies was 0.8 eV off; those tests had no larger supercell."}, "notes": ["The remaining notes are on the crystal's structure and ground state.", "The gap in r²SCAN is typically 20 to 30% too narrow, by our tests."], "caution": "Some of these results are doubtful; see the notes after them.", "structure": {"cell": {"a": 7.752, "c": 5.62}, "sites": [["Si", "6c", 0.082, 0.5125, 0], ["Si", "6c", 0.0863, 0.8329, 0.2921], ["N", "2a", 0, 0, 0.2927], ["N", "2b", "1/3", "2/3", 0.9444], ["N", "6c", 0.0034, 0.6852, 0.0386], ["N", "6c", 0.0455, 0.3902, 0.2727]], "relaxed_in": "r²SCAN", "starting_structure": "a calculated one from the Materials Project"}, "values": {"host_band_gap_eV": 6.13, "stable_charges": [0, -1, -2], "further_charges_may_be_stable": true, "transition_levels": [{"charges": "0/-1", "above_valence_band_eV": null, "below_conduction_band_eV": null}, {"charges": "-1/-2", "above_valence_band_eV": 1.97, "below_conduction_band_eV": 4.17, "kind": "hole localised at the defect"}], "formation_energy_with_fermi_level_at_valence_band_top_eV": {"0": null, "-1": 6.12, "-2": 8.09}, "formation_energy_with_fermi_level_in_mid_gap_eV": 1.96, "growth_for_these_energies": {"favours_the_defect": "most", "chemical_potentials_from_elements_at_0_K_eV": {"Zn": -0.19, "Si": -1.61}, "in_equilibrium_with": ["N₂ gas at 1000 K and 1 bar", "solid ZnSiN₂ from the Materials Project"]}, "unpaired_electrons": {"-1": 1, "-2": 0}, "capture_of_a_carrier": {"charge_before": -1, "captures": "electron", "zero_phonon_line_eV": 4.17, "relaxation_energy_eV": 0.77, "mean_phonon_energy_meV": 96, "huang_rhys_factor": 8.0, "classical_barrier_to_nonradiative_capture_eV": 3.76, "emission_peak_if_radiative_eV": 3.4, "emission_width_at_300_K_eV": 0.65}}, "ground_state": {"method": "r²SCAN", "program": "our DFT code", "energy_above_hull_meV_per_atom": 0, "magnetic_order": "none"}, "notes_on_the_results": {"notes": ["Charges from 0 to −2 were calculated, in a supercell of 84 atoms whose images lie 9.6 Å apart. There, at one mean-value k-point, away from Γ, VASP relaxed 37 defect structures with PBEsol, and then, with r²SCAN, the best at each charge that the defect held. A relaxation stops, often at its first step in the second functional, once it is predicted to gain under 4 meV more in the first or 8 meV in the second, and that gain is counted. One that runs out of steps may have up to 50 meV left. The size correction (after Kumagai and Oba) uses a static permittivity of 7.6 to 7.8 by axis. Each of two sites of Si had its own search through the charges. The numbers here are for the site Si2, on which the defect costs least in PBEsol at a charge of −2.", "Aligned by the mean electrostatic potential, HSE06's valence-band top lies 0.70 eV below r²SCAN's, and its conduction-band bottom 0.10 eV above r²SCAN's, whose gap is 5.33 eV with the supercell's settings. Unless it is said below, a deep level stays put while those edges move, so its depth changes by that edge's shift.", "With r²SCAN, VASP also relaxed the states that are stable or nearly so in a larger supercell, of 168 atoms whose images lie 13.4 Å apart, and corrected them likewise. That changed their energies by 0.00 eV at −1, 0.00 eV at −1 with the hole trapped and −0.01 eV at −2. The results include those changes, while the structures, the relaxation that follows a capture and any other state's energy are the first cell's. Counting from the valence-band top, the first cell alone gave (0/−1) not settled; (−1/−2) at 1.99 eV.", "The level (0/−1) isn't given: a further hole may well be held like the one before it, but this method can't show how deeply. At the level (−1/−2) the hole is localised on a single N (one with 2 Si and 1 Zn neighbours). Its energy is taken from the orbital that it empties, in the distorted cell with that orbital filled, since r²SCAN would spread it out, and moves with the valence-band top from r²SCAN to HSE06. It isn't known whether the defect can turn positive.", "At a charge of −2, it has 4 N at 1.92 to 1.95 Å, where Si had 4 N at 1.73 Å. At a charge of −1 the defect has the localised hole. 60% of its orbital is on one N, with 19% in all on two more N nearby. The first N's 2 bonds to Si, of 1.65 Å, lengthen by 0.08 Å, and its bond to Zn, of 1.92 Å, lengthens by 0.02 Å.", "At a charge of −1 the defect can capture an electron from the conduction-band bottom, which frees 4.17 eV. The atoms then move, by 1.0 amu^½ Å in mass-weighted distance, and give 0.77 eV to phonons, so the emission peaks at 3.40 eV. Of that relaxation, 0.24 eV is the correction for the cell's size, mostly for the ions' polarisation beyond it. The motion and its forces are only those within the cell. By the forces that set off that motion, the phonons' mean energy is 96 meV, and so the Huang–Rhys factor is 8.0. That makes the band 0.64 eV wide at half its height in the cold, and 0.65 eV at 300 K. The two states' parabolas cross 3.8 eV up, which is the classical barrier to capture without light. Any error in HSE06's gap passes into these energies. Stiff modes rule the phonons' mean energy, so the Huang–Rhys factor is a lower bound. The electron is taken from its band's edge, though by this method it first traps itself in this crystal, by 0.36 eV, which would lower the zero-phonon line by as much. In our tests in GaN, this method's emission peaks were 0.15 to 0.9 eV too low.", "The levels on the other site are only for information, and are from r²SCAN's energies in the first supercell, counted from HSE06's valence-band top. On Si1 it costs 0.17 eV more in mid-gap, and has (0/−1) unsettled at 1.12 eV; (−1/−2) at 2.07 eV.", "These further numbers aren't settled. A state at a charge of 0 isn't counted, since this method can't put a further, loosely held hole on the same footing as the trapped first one. If it is counted, then by r²SCAN's own states, at 0, −1 and −2, without the trapped one, (0/−1) lies 1.13 eV above the valence-band top.", "By this method a hole also traps itself in the perfect crystal, by perhaps 0.29 eV, so no more than the rest of its depth binds it to the defect.", "These numbers aren't settled, and are only for information. With the Fermi level at the valence-band top, the formation energy came out at 5.87 eV or less at a charge of 0. A bound isn't a run's energy, but that of the next charge with a weakly bound carrier added.", "N₂ is taken as no richer than at 1000 K and 1 bar, and all else is at 0 K. With the Fermi level less than 2.09 eV below the conduction-band bottom its energy is below zero, so it would form until it had pushed the Fermi level back.", "No charge more negative than −2 was calculated, so any level at which this Zn takes electrons into its own s shell is missing. Only the nearest neighbours are listed, so longer bonds may be left out. An element's sites are numbered in the order in which the structure lists them. HSE06 often makes so wide a gap too narrow, by a few tenths of an eV or, in the widest, by over 2 eV, so levels may lie further from one edge or both than is given, and one just inside the true gap may be missed. The edges' error also passes into the formation energies of charged states, and of those with a shallow or localised carrier.", "Another form of this crystal is 3 meV per atom lower, so this one may be unstable to a distortion that this supercell can't hold.", "The functionals r²SCAN and HSE06 agree that this defect can turn negative (an acceptor level), and that it is stable at a charge of 0, −1 and −2. A level counts here however deep it is, and needn't dope the crystal. Further charges may be stable in each. The one level that can be compared is (−1/−2): r²SCAN and HSE06 put it 32% and 26% of the way up their gaps, and differ by 6% of the gap. Levels that aren't settled in r²SCAN or HSE06 are left out of this comparison, and the functionals may differ more on those. These results aren't independent: the hybrid starts from r²SCAN's structures and spins and tries no other charge, and r²SCAN takes HSE06's band edges. The defect wasn't calculated in DD-RSH-CAM.", "Across a series of dopants on Si's site in this crystal, r²SCAN, HSE06 and DD-RSH-CAM mostly agree on the trend of the levels that all three give as values. Among 11 dopants, 38 pairs of those levels have the same charges and lie at least 5% of the gap apart in some functional, and all three put 37 of these pairs in the same order. That leaves out any level that one of them doesn't settle, on which they may agree less. On whether a dopant can turn positive, negative, both or neither anywhere in the gap, they agree for 6 of the 7 whose stable charges all three give."]}, "run_times": {"this_property": ["Our DFT code, r²SCAN single point (28 atoms, 36 k-points): 8 s on 4 vCPUs (AMD EPYC).", "Our DFT code, HSE06 single point with band energies (28 atoms, 24 k-points, bands at 1 k-point): 51 s on 16 vCPUs (AMD EPYC).", "Our DFT code, r²SCAN single point with band energies (28 atoms, 80 k-points, bands at 4 k-points): 10 s on 4 vCPUs (AMD EPYC).", "Our DFT code, r²SCAN DFPT Γ-point phonons, permittivity and Born charges with their ground state (28 atoms, 36 k-points, further k-points of its own for the field's response): 52 s on 16 vCPUs (AMD EPYC).", "pydefect, finite-size charge corrections, 30 runs: 2 to 6 s each on 4 vCPUs (AMD EPYC), summing to 99 s.", "Its runs, timed or not, include those on the perfect crystal, and any on an element, but not those behind its hull of competing phases."]}}